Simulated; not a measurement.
{"formula": "ZrRh5As", "space_group": "P4/mmm", "property": "Bader charges", "method": {"name": "r²SCAN, with Bader's analysis of the density", "program": "our DFT code", "known_error": "In our tests on over 100 crystals, our DFT code's and VASP's mean charges of an element differed by 0.01 e in the median, and by about 0.3 e at most, in perchlorates, where our DFT code's match a calculation with all the electrons."}, "notes": ["Sites are numbered by element in the order of the structure's list, and are given only where an element's atoms differ by 0.05 e or more.", "A Bader charge is not an oxidation state: in a salt it's usually smaller, and in an alloy it also counts how the atoms share the space.", "Our own script averages the atoms' charges, and gives any maximum of the density on a bond between two like atoms of a non-metal or metalloid to those atoms.", "Electrons between the atoms, as in an electride, count as an atom's unless the density has a maximum there."], "structure": {"cell": {"a": 3.962, "c": 6.838}, "sites": [["Zr", "1a", 0, 0, 0], ["Rh", "1c", 0.5, 0.5, 0], ["Rh", "4i", 0, 0.5, 0.287], ["As", "1d", 0.5, 0.5, 0.5]], "relaxed_in": "r²SCAN", "starting_structure": "a calculated one from the Alexandria database"}, "values": {"mean_charges_e": {"Zr": 1.78, "Rh": -0.37, "As": 0.09}, "charges_of_unlike_sites_e": {"Rh1": -0.52, "Rh2": -0.34}, "mean_basin_volumes_Å3": {"Zr": 11.8, "Rh": 16.5, "As": 13.3}}, "ground_state": {"method": "r²SCAN", "program": "our DFT code", "energy_above_hull_meV_per_atom": 26, "magnetic_order": "none"}, "run_times": {"this_property": ["Our DFT code, r²SCAN single point with Bader charges (7 atoms, 810 k-points): 39 s on 4 vCPUs (Intel Xeon)."]}}